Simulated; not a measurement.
{"formula": "AgCoS2", "space_group": "R-3m", "property": "refractive index and optical absorption", "method": {"name": "r²SCAN by independent particles, moved to HSE06's gap, without excitons, local fields, phonons or spin–orbit coupling", "program": "dft"}, "notes": ["The onsets share the error of HSE06's gap. In our tests on eight compounds of Cr, Fe, Co or Ni without moments, HSE06's gap was always wider than the measured one, by 0.5 to 2.3 eV, about as much as it lay above plain r²SCAN's.", "Coordinates of k are in the reciprocal axes of the conventional cell.", "The remaining notes are on the crystal's structure and ground state.", "r²SCAN puts Cu's and Ag's filled d levels too high, so such a compound's gap is typically 0.6 to 1.1 eV too narrow, and can close."], "caution": "Some of these results are doubtful; see the notes after them.", "structure": {"cell": {"a": 3.349, "c": 21.201}, "sites": [["Ag", "3a", 0, 0, 0], ["Co", "3b", 0, 0, 0.5], ["S", "6c", 0, 0, 0.1125]], "relaxed_in": "r²SCAN", "starting_structure": "a guess, made by putting other elements into a known structure and scaling its cell"}, "values": {"refractive_index_at_long_wavelengths": 3.13, "electronic_permittivity": 9.81, "refractive_index_at_589_nm": 3.62, "refractive_index_at_589_nm_by_polarisation": {"across c": 3.63, "along c": 3.61}, "birefringence_at_long_wavelengths": 0.036, "birefringence_at_589_nm": 0.023, "abbe_number": null, "onset_of_direct_absorption_at_1_per_μm_eV": 2.5, "onset_above_band_gap_eV": 1.21, "onset_of_direct_absorption_at_10_per_μm_eV": 2.57, "direct_absorption_at_589_nm_per_μm": 0, "efficiency_of_an_ideal_solar_cell_0.5_μm_thick_by_direct_absorption_percent": 5.4}, "ground_state": {"method": "r²SCAN", "program": "dft", "energy_above_hull_meV_per_atom": 0, "magnetic_order": "none"}, "notes_on_the_results": {"notes": ["The shift to HSE06's gap, of 1.27 eV, is probably set by d or f levels. It would then be false for the other transitions, and this spectrum far from the real one.", "Every transition is moved up by 1.27 eV, which makes the least direct gap 2.50 eV, as in HSE06. The band gap in HSE06 is 1.28 eV, and without phonons nothing is absorbed between the two.", "The transition across r²SCAN's least direct gap, at a point near k = (0.03, 0.27, 0.87), is weak: its Kane energy 2|p|²/m is 0.49 eV, as a mean over polarisations (0.23 across c and 1.0 along c). The first transition at that point whose mean Kane energy is 1 eV or more lies 1.14 eV higher. But absorption is strong just above that gap, so the transition across the least direct gap doesn't describe the edge.", "Up to 9 eV, the mean ε₂, smoothed by 0.1 eV, has peaks of 16 at 3.8 eV and 14 at 5.4 eV.", "The mean index rises by 0.9129 from 656 to 486 nm, for an Abbe number of 2.9, which doesn't count, since the crystal absorbs at or near those wavelengths.", "Sunlight (AM1.5G) offers 36.3 mA/cm² above the band gap of 1.28 eV, of which a film 500 nm thick on a mirror, with no reflection at its front, absorbs 6.2 by direct transitions. With only the radiative loss of a perfect absorber with that gap, a film's efficiency would be 5.4%. With so indirect a gap a real film also absorbs with a phonon's help, as silicon does, and could be far more efficient. That is as uncertain as the absorption near the edge.", "The shift exceeds the gap that it corrects, so the strength of the absorption near the edge is uncertain.", "Spin–orbit coupling, which is left out, narrows the band gap by 0.05 eV, and may move the onsets by as much.", "If this gap lies between the filled and the empty d levels of Co, HSE06 may overstate it, since in pyrite it sets such levels over 1 eV farther apart than GW does (Zhang and Jiang, 2021, Front. Chem. 9, 747972). The onsets would then be too high, and the index too low.", "The remaining notes are on the crystal's structure and ground state.", "The crystal's relaxation began in space group P2_1/m with 8 atoms in the primitive cell, and ended within 0.03 Å of the higher symmetry of space group R-3m."], "on_the_method": {"known_error": "In our test on pyrite, in which so large a shift was set by d levels, this method put the edge of absorption over 1 eV too high."}}, "run_times": {"this_property": ["HSE06 single point with band energies (4 atoms, 256 k-points, bands at 5 k-points): 14 s on 16 vCPUs (AMD EPYC).", "r²SCAN single point with independent-particle optics (4 atoms, 512 k-points, 44 bands, k·p interpolation between the k-points): 22 s on 4 vCPUs (AMD EPYC).", "r²SCAN single point with independent-particle optics (4 atoms, 512 k-points, 1 k-point for the optics, 12 empty bands): 9 s on 4 vCPUs (AMD EPYC).", "Together these used 5.8 vCPU-minutes."]}}